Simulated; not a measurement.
{"material": "amorphous Al₄₅Sr₂₇Si₂₃Ba₅ oxynitride with 32% N", "nominal_atomic_percent": {"Al": 19.96, "Ba": 2.22, "N": 17.8, "O": 37.84, "Si": 10.2, "Sr": 11.98}, "how_its_cells_were_made": "The learned potential PET-MAD-S 1.6 cooled 6 melts of about 100 atoms (starting temperature 3800 to 4400 K) at 83 to 96 K/ps, with its pressure corrected to DFT's, to 45% of their starting temperature, and then to 300 K in a few ps. VASP, in r²SCAN+rVV10 without spin, then relaxed each glass's atoms and volume at 0 K. Springs kept the hot anions from pairing. So fast a quench leaves more disorder than a real glass has, and the composition may really crystallise or unmix.", "cell": "Number 4 of 6. One cell's values scatter about the glass's.", "atoms_in_the_cell": {"Al": 20, "Ba": 2, "N": 18, "O": 37, "Si": 10, "Sr": 12}, "structure": {"method": "A learned potential's quench, last relaxed in r²SCAN+rVV10 by our DFT code.", "cubic_cell_side_angstrom": 11.197, "positions_angstrom": {"Al": [[4.73, 10.45, 4.37], [1.87, 6.57, 2.99], [2.87, 6.51, 6.11], [3.63, 7.69, 10.47], [5.83, 7.58, 3.58], [6.14, 1.42, 4.36], [3.41, 0.87, 2.2], [7.62, 1.86, 9.8], [3.04, 10.71, 10.62], [10.49, 2.91, 10.07], [3.62, 8.98, 2.0], [0.61, 0.37, 0.91], [7.93, 4.99, 7.95], [0.83, 2.02, 3.86], [7.45, 9.29, 5.44], [7.82, 9.61, 9.04], [10.63, 5.43, 0.5], [1.73, 7.15, 8.33], [5.98, 2.9, 7.18], [4.52, 5.87, 1.56]], "Ba": [[10.84, 10.94, 8.69], [7.56, 5.2, 0.42]], "N": [[2.77, 8.05, 7.1], [10.46, 1.25, 4.26], [6.38, 10.9, 5.28], [5.86, 2.07, 10.53], [7.93, 0.03, 9.81], [9.85, 6.69, 10.67], [1.57, 1.14, 2.38], [10.47, 2.47, 8.28], [6.76, 7.6, 5.1], [9.52, 4.46, 1.83], [7.64, 3.15, 8.12], [4.53, 0.96, 3.66], [0.41, 6.06, 2.0], [3.71, 10.6, 1.12], [5.83, 0.98, 7.77], [4.44, 3.11, 8.18], [4.99, 9.06, 3.2], [8.52, 0.96, 6.58]], "O": [[3.87, 2.36, 1.25], [9.43, 5.9, 7.89], [4.16, 7.52, 0.94], [7.27, 9.79, 7.31], [0.49, 3.75, 3.4], [9.06, 9.27, 4.91], [7.85, 1.82, 3.95], [1.87, 10.58, 7.49], [2.08, 8.28, 2.5], [7.14, 5.92, 9.2], [4.54, 6.01, 5.63], [10.02, 5.54, 4.39], [1.86, 6.18, 4.73], [5.85, 2.86, 5.41], [2.1, 7.01, 10.06], [4.71, 6.57, 9.69], [3.81, 9.29, 9.94], [5.94, 6.14, 2.61], [6.47, 3.05, 1.85], [10.51, 10.51, 1.4], [11.2, 1.76, 0.03], [3.15, 5.39, 2.47], [6.91, 5.26, 6.5], [0.08, 7.57, 8.3], [9.09, 8.49, 8.72], [0.83, 9.1, 5.5], [6.54, 8.54, 9.77], [8.78, 2.89, 10.65], [1.92, 2.55, 5.18], [9.23, 3.17, 5.85], [3.67, 0.74, 9.48], [1.31, 10.59, 10.76], [2.08, 5.57, 7.47], [5.78, 7.44, 7.54], [4.83, 4.55, 0.39], [0.31, 4.31, 10.59], [3.43, 10.15, 5.55]], "Si": [[2.12, 9.44, 6.36], [6.1, 7.11, 9.1], [7.0, 0.2, 6.84], [5.3, 2.95, 0.73], [10.66, 4.99, 2.98], [9.05, 2.45, 7.4], [9.88, 7.07, 9.05], [5.99, 6.56, 6.17], [9.09, 1.63, 5.04], [4.9, 1.75, 9.1]], "Sr": [[0.34, 4.22, 6.1], [10.25, 7.5, 5.89], [3.79, 3.77, 4.24], [10.94, 10.14, 3.7], [0.32, 8.39, 0.54], [9.13, 1.88, 1.7], [3.09, 4.61, 9.47], [4.64, 9.68, 7.8], [3.08, 1.27, 6.69], [6.11, 10.47, 0.36], [1.66, 3.48, 1.25], [7.74, 4.47, 4.06]]}}, "density": {"method": "The volume that VASP's r²SCAN+rVV10 gave after the learned potential's quench.", "known_error": "It was 4% from the measured density (root mean square) in 45 oxide glasses and dense films.", "g_per_cm3": 3.54}, "thermal_conductivity": {"method": "Calculated by the harmonic theory of Allen and Feldman, in r²SCAN+rVV10 without spin, by our plane-wave PAW DFT code. That relaxed the cell's atoms again at its volume, to 0.003 eV/Å, and found its force constants by perturbation theory, at 500 eV and Γ. They were interpolated to 4×4×4 wavevectors, with the long-ranged forces of the Born charges. A mode's diffusivity sums its couplings to the others by the heat flux, and we gave that sum's delta function a Gaussian's standard deviation of 1.3 meV, which is four spacings of the lower half of the modes. The modes have Bose–Einstein statistics, and the structure is frozen at every temperature. Anharmonicity, the long free paths of sound waves, any electrons' heat and a film's interfaces are left out.", "known_error": "It usually reads low, and it failed its check on films. For about 55 bulk oxide glasses at room temperature, it gave a median 0.8 of the measured value, and 0.65 to 1.1 for eight in ten. About a quarter of those were measured as diffusivities, which we multiplied by our own heat capacities. For 19 oxide and nitride films the median was 0.8 too, but that range was 0.5 to 1.6, and it predicted the changes between one laboratory's films no better than assuming none. In–Zn and In–Ga–Zn oxides read 0.45 to 0.75, and no oxide of Hf or Zr could be checked. Other temperatures are nearly unchecked, and the cold values can be much lower still, as Si₃N₄'s was at 100 K.", "at_300_k_w_per_m_k": 0.766, "along_x_y_and_z_at_300_k_w_per_m_k": [0.764, 0.741, 0.792], "by_temperature_w_per_m_k": {"100 K": 0.373, "150 K": 0.525, "200 K": 0.633, "250 K": 0.71, "300 K": 0.766, "400 K": 0.837, "500 K": 0.879, "600 K": 0.905}}, "dielectric_response": {"method": "Perturbation theory in r²SCAN+rVV10 by our DFT code, on a shifted 2×2×2 mesh, with the ions' part from the harmonic modes at Γ. One soft mode can dominate that part in a cell.", "known_error": "These weren't themselves checked against measurements. In 356 oxide cells both constants were a median 2% above those of a method in VASP, whose static constant erred by about 25% against measured oxides. That one was 1.6 to 1.8 times too high for five of nine films with much La or Zr, and only 0.4 to 0.6 of the four highest measured constants, those of Nb₂O₅, SrTa₂O₆, LaLuO₃ and a bismuth borate.", "electronic_dielectric_constant": 3.21, "static_dielectric_constant": 12.9, "mean_born_charges_e": {"Al": 2.48, "Ba": 2.62, "N": -2.27, "O": -1.97, "Si": 2.96, "Sr": 2.44}}, "run_times": ["r²SCAN+rVV10 relaxation, perturbation theory with a field and Allen–Feldman sums in our DFT code (99 atoms): 539 s on 16 vCPUs (AMD EPYC)."]}